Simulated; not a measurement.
{"formula": "C14H18BrNO3S", "space_group": "P-1", "property": "spin–orbit splittings at the band edges", "method": {"name": "r²SCAN with spin–orbit coupling", "program": "dft", "known_error": "In our tests on 11 semiconductors with no atom heavier than tellurium, r²SCAN's split-off energies were typically 5% under the measured ones (in Carrier and Wei, arXiv:cond-mat/0403409), while its gaps are usually too narrow, and its spin splittings have had only one test against measurement (Sakano et al., arXiv:1205.3005)."}, "notes": ["The bands, and so the gap, were made self-consistent with spin–orbit coupling, with no atom moved.", "The crystal has an inversion, which with time reversal keeps every level twofold, so no band's spins are split.", "Coordinates of k are in the reciprocal axes of the conventional cell.", "The remaining notes are on the crystal's structure and ground state.", "In a crystal of molecules, the gap in r²SCAN+rVV10 was typically 35 to 45% narrower than by G₀W₀ in our tests."], "values": {"r²SCAN_gap_without_the_coupling_eV": 3.99, "r²SCAN_gap_with_the_coupling_eV": 3.99, "valence_top_at": "zone-boundary point k = (0.5, 0, 0)", "conduction_bottom_at": "near k = (0.1, 0.42, −0.27)", "valence_spin_splitting_meV": 0, "valence_spin_splitting_coefficient_α_eV_Å": 0, "conduction_spin_splitting_meV": 0, "conduction_spin_splitting_coefficient_α_eV_Å": 0}, "structure": {"cell": {"a": 7.384, "b": 9.741, "c": 10.391, "alpha": 78.21, "beta": 88.72, "gamma": 74.12}, "sites": [["C", "2i", 0.0727, 0.1022, 0.0914], ["C", "2i", 0.0626, 0.6508, 0.0233], ["C", "2i", 0.0903, 0.2243, 0.9999], ["C", "2i", 0.0919, 0.8962, 0.8412], ["C", "2i", 0.1412, 0.6818, 0.513], ["C", "2i", 0.1564, 0.5805, 0.6466], ["C", "2i", 0.2277, 0.6462, 0.9561], ["C", "2i", 0.235, 0.6039, 0.4061], ["C", "2i", 0.238, 0.7928, 0.5449], ["C", "2i", 0.2414, 0.7693, 0.8651], ["C", "2i", 0.2657, 0.2185, 0.924], ["C", "2i", 0.2829, 0.7058, 0.287], ["C", "2i", 0.3101, 0.8808, 0.4273], ["C", "2i", 0.4082, 0.7901, 0.33], ["H", "2i", 0.0539, 0.5554, 0.0956], ["H", "2i", 0.058, 0.6304, 0.7155], ["H", "2i", 0.106, 0.9919, 0.7718], ["H", "2i", 0.1425, 0.4728, 0.6424], ["H", "2i", 0.139, 0.8662, 0.5976], ["H", "2i", 0.1484, 0.5389, 0.3791], ["H", "2i", 0.1895, 0.0039, 0.1091], ["H", "2i", 0.1531, 0.7812, 0.2376], ["H", "2i", 0.1884, 0.9665, 0.3782], ["H", "2i", 0.2534, 0.1805, 0.8332], ["H", "2i", 0.2917, 0.3256, 0.8965], ["H", "2i", 0.3444, 0.5485, 0.9751], ["H", "2i", 0.3661, 0.5256, 0.4499], ["H", "2i", 0.3532, 0.6413, 0.2167], ["H", "2i", 0.3887, 0.1429, 0.9805], ["H", "2i", 0.4015, 0.9373, 0.4625], ["H", "2i", 0.4476, 0.8627, 0.2464], ["H", "2i", 0.4608, 0.2875, 0.625], ["O", "2i", 0.3484, 0.5583, 0.6863], ["O", "2i", 0.4021, 0.3513, 0.1618], ["O", "2i", 0.4561, 0.9036, 0.7149], ["N", "2i", 0.3949, 0.6953, 0.6363], ["S", "2i", 0.4409, 0.7592, 0.769], ["Br", "2i", 0.1255, 0.2173, 0.5379]], "relaxed_in": "r²SCAN+rVV10", "starting_structure": "a measured one from the Crystallography Open Database"}, "ground_state": {"method": "r²SCAN+rVV10", "program": "dft", "energy_above_hull_meV_per_atom": 250, "magnetic_order": "none"}, "notes_on_the_results": {"notes": ["Without the coupling, neither edge is a threefold level that lies clear of the other bands, so no split-off energy is given.", "The remaining notes are on the crystal's structure and ground state.", "Its volume ends 5% smaller than in the measured structure from which it began. The calculation leaves out thermal and zero-point expansion."]}, "run_times": {"this_property": ["r²SCAN single point, 2 runs (76 atoms): 6 s (18 k-points) and 39 s (60 k-points) on 16 vCPUs.", "r²SCAN single point with band energies, 3 runs (76 atoms, 18 k-points): from 16 s (bands at 65 k-points) to 27 s (bands at 38 k-points) on 16 vCPUs, summing to 61 s.", "r²SCAN+SOC single point with band energies (76 atoms, 18 k-points, with a search for the band edges over many further k-points): 53 s on 16 vCPUs (Intel Xeon).", "Together these used 42 vCPU-minutes."]}}